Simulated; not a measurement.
{"formula": "Pt5Cu6Ag", "space_group": "Cmmm", "property": "electric field gradients and quadrupole couplings", "method": {"name": "r²SCAN", "program": "dft", "known_error": "These runs use's own PAW data, which differ from the ground state's."}, "notes": ["The gradients are for atoms at rest. Vzz is the tensor's principal value of largest size. A coupling is the size of eQVzz/h, for the isotope's tabulated quadrupole moment Q (Stone, IAEA, INDC(NDS)-0833, 2021). A site's number counts its element's sites in the structure's order.", "Spin–orbit coupling is left out, which can move the gradients at and beside Pt. In our tests it moved some heavy elements' by next to nothing, and Bi's in Bi₂Se₃ by over half."], "caution": "Some of these results are doubtful; see the notes after them.", "structure": {"cell": {"a": 3.939, "b": 11.805, "c": 7.009}, "sites": [["Pt", "2a", 0, 0, 0], ["Pt", "4i", 0, 0.3343, 0], ["Pt", "4j", 0, 0.3326, 0.5], ["Cu", "4l", 0, 0.5, 0.2486], ["Cu", "8n", 0, 0.1682, 0.2483], ["Ag", "2d", 0, 0, 0.5]], "relaxed_in": "r²SCAN", "starting_structure": "a calculated one from the Alexandria database"}, "values": {"sites": {"Pt1": {"Vzz_1e21_V_per_m2": 3.68, "asymmetry": 0.15, "Vzz_axis": "along c"}, "Pt2": {"Vzz_1e21_V_per_m2": 2.53, "asymmetry": 0.13, "Vzz_axis": "along c"}, "Pt3": {"Vzz_1e21_V_per_m2": 4.41, "asymmetry": 0.34, "Vzz_axis": "along c"}, "Cu1": {"Vzz_1e21_V_per_m2": 0.92, "asymmetry": 0.54, "isotope": "63Cu", "quadrupole_coupling_size_MHz": 4.87, "highest_NQR_line_MHz": 2.55}, "Cu2": {"Vzz_1e21_V_per_m2": 0.63, "asymmetry": 0.8, "isotope": "63Cu", "quadrupole_coupling_size_MHz": 3.33, "highest_NQR_line_MHz": 1.84}, "Ag": {"Vzz_1e21_V_per_m2": 5.81, "asymmetry": 0.3}}}, "ground_state": {"method": "r²SCAN", "program": "dft", "energy_above_hull_meV_per_atom": 39, "magnetic_order": "none"}, "notes_on_the_results": {"notes": ["At Pt1, a coarser mesh of k-points changes the gradient by 17%.", "At Pt2, a coarser mesh of k-points changes the gradient by 19%.", "At Pt3, a coarser mesh of k-points changes the gradient by 12%.", "By Löwdin's projections in the DFT code, Pt1's d orbitals hold 9.18 electrons, and dxy + dx²−y² − (dxz + dyz)/2 − dz² is −0.16, with z along the axis of Vzz; Pt2's d orbitals hold 9.18 electrons, and dxy + dx²−y² − (dxz + dyz)/2 − dz² is −0.15, with z along the axis of Vzz; Pt3's d orbitals hold 9.25 electrons, and dxy + dx²−y² − (dxz + dyz)/2 − dz² is −0.06, with z along the axis of Vzz. These counts move charge from anions to cations, so they compare only between sites with like neighbours, and to about 0.03 electron. A positive imbalance makes Vzz more positive, but uneven p orbitals, which aren't counted, often outweigh it.", "The gradient at Pt1, Pt2 and Pt3 is what is left of large parts that cancel.", "At Cu1, Cu2 and Ag, a coarser mesh of k-points may change the gradient by up to a quarter, or by 0.04 × 10²¹ V/m² where it is small.", "We haven't compared a gradient at Pt1, Pt2 and Pt3 with measurement, so the known error doesn't cover it."]}, "run_times": {"this_property": ["r²SCAN single point with electric field gradients (12 atoms, 1,152 k-points): 92 s on 4 vCPUs (Intel Xeon).", "r²SCAN single point with electric field gradients on a coarser k-mesh as a check (12 atoms, 540 k-points): 58 s on 4 vCPUs (Intel Xeon).", "r²SCAN single point (12 atoms, 540 k-points): 2.1 min on 4 vCPUs (Intel Xeon).", "Together these used 19 vCPU-minutes."]}}